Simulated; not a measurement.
{"formula": "Ti2VSb", "space_group": "P4_2/mmc", "property": "magnetic moments under pressure", "method": {"name": "r²SCAN, from cells of slightly less and more volume with the shape and atoms relaxed, at 0 K", "program": "dft", "known_error": "In our tests of r²SCAN on three strongly magnetic metals, the net moment's fall with pressure was within 12% of the measured one in two of them, but three times too small in YFe₂, and in 29 crystals whose d ln m/d ln V was 1 or more, another meta-GGA found no magnetic order in half, and typically differed by a factor of two in the rest."}, "notes": ["The values leave out spin–orbit coupling.", "The remaining notes are on the crystal's structure and ground state.", "r²SCAN can give a metal moments that are too large, or that the real one lacks, and can choose the wrong order."], "caution": "Some of these results are doubtful; see the notes after them.", "values": {"log_moment_slope_with_log_volume": 1.84, "hydrostatic_bulk_modulus_GPa": 122}, "structure": {"cell": {"a": 5.12, "c": 5.175}, "sites": [["Ti", "4j", 0.2518, 0, 0], ["V", "2f", 0.5, 0.5, 0.25], ["Sb", "2c", 0, 0.5, 0]], "relaxed_in": "r²SCAN", "starting_structure": "a calculated one from the Open Quantum Materials Database"}, "ground_state": {"method": "r²SCAN", "program": "dft", "energy_above_hull_meV_per_atom": 34, "magnetic_order": "antiferromagnetic"}, "notes_on_the_results": {"notes": ["With 2% less and more volume (steps of 0.02 in ln V), and the shape and atoms relaxed, in the same magnetic order, the pressure changes by +2.55 and −2.34 GPa, which is a bulk modulus of 122 GPa. Each 1% of volume changes a by 0.35% and c by 0.30%.", "The integral of the spin density's size, which is 0.65 μB per atom, changes by −3.78% when squeezed and by +3.59% when stretched, so d ln m/d ln V is 1.84.", "Its elastic constants didn't settle whether the structure is mechanically stable, and these results are for it with its symmetry kept."]}, "run_times": {"this_property": ["r²SCAN relaxation in a fixed cell, 5 runs (16 atoms, 320 k-points, spin-polarised): from 20 s (1 step) to 59 s (3 steps) on 16 vCPUs, summing to 2.8 min."]}}